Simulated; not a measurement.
{"formula": "Pb4Zr3TiO12", "space_group": "I4mm", "property": "core-level shift in X-ray photoemission", "of": {"line": "Zr 3d", "reference": "zirconium, in space group 194"}, "method": {"name": "r²SCAN without spin–orbit coupling, with a core electron taken out of one atom in a supercell of 80 atoms, and the valence electrons relaxed (ΔSCF). Our own script subtracts the reference crystal's result", "program": "VASP 6.6.1, with our DFT code and pydefect 0.10.1 for a charged supercell's images", "known_error": "In our tests on 16 lines of oxides with a gap, 11 shifts were 0.4 to 1.5 eV above the measured ones, by 1.1 on average, and the others, which were Ti's and those of the narrow-gap Bi₂O₂Se, were up to 0.8 below them."}, "notes": ["The hole leaves the supercell charged. The screening part includes a correction of +0.35 eV for its periodic images, with the electrons' permittivity of 5.5 to 5.8 that our DFT code gives in r²SCAN.", "Counted from the valence band's top, as the known error's measurements of such crystals are too, a shift tells as much of that top as of the atom's charge. Counted from the Fermi level, as most spectra are, the line would lie higher by up to that top's real distance from the conduction band. The top is r²SCAN's, whose error differs between kinds of state, so a small shift between two crystals with unlike tops may be the functional's.", "The sites of Zr are numbered as the structure lists them, and a value without a site is the mean over its atoms.", "A positive shift is a higher binding energy than the reference's. The initial-state part is from the level's depth in the ground state, and the screening part is positive where the hole is screened less well than in the reference. Satellites, vibrations and surfaces are left out.", "The level's depth is from the crystal's own cell, and the screening part from two runs of the supercell with the same settings, with the hole and without. There the hole's atom is a species of its own, and the others may have softer PAW files.", "The reference was calculated at its measured structure.", "The remaining notes are on the crystal's structure and ground state.", "The gap in r²SCAN is typically 20 to 30% too narrow, by our tests.", "With spin–orbit coupling a gap in r²SCAN is usually too narrow, so it needn't be nearer the real one than the gap without."], "structure": {"cell": {"a": 8.148, "c": 8.56}, "sites": [["Pb", "8c", 0.2385, 0.2385, 0], ["Zr", "2a", 0, 0, 0.2901], ["Zr", "4b", 0, 0.5, 0.2836], ["Ti", "2a", 0, 0, 0.774], ["O", "2a", 0, 0, 0.0598], ["O", "2a", 0, 0, 0.57], ["O", "4b", 0, 0.5, 0.0535], ["O", "8d", 0.2405, 0, 0.8204], ["O", "8d", 0.2511, 0, 0.3276]], "relaxed_in": "r²SCAN", "starting_structure": "an ordered model of a disordered alloy, made by putting other elements into a structure from the Materials Project or the Crystallography Open Database and relaxing it with the learned potential PET-OMat"}, "values": {"binding_energy_from_the_valence_band_top_eV": 179.45, "binding_energy_shift_eV": 0.65, "initial_state_part_eV": -1.37, "screening_part_eV": 2.02, "binding_energy_from_the_valence_band_top_by_site_eV": {"Zr1": 179.36, "Zr2": 179.5}, "binding_energy_shift_by_site_eV": {"Zr1": 0.56, "Zr2": 0.7}, "initial_state_part_by_site_eV": {"Zr1": -1.49, "Zr2": -1.31}, "screening_part_by_site_eV": {"Zr1": 2.04, "Zr2": 2.01}, "counted_from": "the valence band's top", "reference_counted_from": "the Fermi level"}, "ground_state": {"method": "r²SCAN", "program": "our DFT code", "energy_above_hull_meV_per_atom": 40, "magnetic_order": "none"}, "notes_on_the_results": {"notes": ["The remaining notes are on the crystal's structure and ground state.", "Another structure of this formula, one from the Materials Project in space group Pm, lies 9 meV per atom below the crystal."]}, "run_times": {"this_property": ["Our DFT code, r²SCAN DFPT permittivity and Born charges with their ground state (20 atoms, 4×4×4 k-mesh, further k-points of its own for the field's response): 21 s on 16 vCPUs (AMD EPYC).", "pydefect, image-charge correction: 2 s on 4 vCPUs (AMD EPYC).", "Its runs, timed or not, include those on its reference."]}}